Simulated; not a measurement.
{"formula": "MgBeSn2P4", "space_group": "I-4", "property": "second-order optical susceptibility", "method": {"name": "r²SCAN perturbation theory to third order, for the electrons at low frequency with the ions held", "program": "The DFT code, with our own scripts for the figures over directions", "known_error": "In our tests on CdTe, ZnGeP₂, GaAs and ZnO, whose gaps in r²SCAN are under 1.5 eV, the largest entries were 1.2, 1.2, 1.35 and 3.2 times those measured with infrared light (ZnO's by Zu et al., arXiv:2304.14532), and a smaller entry was far rougher."}, "notes": ["The response has local fields but no excitons, and keeps r²SCAN's own gap, which is about 1.5 eV on its k-mesh, though a mesh can miss the band edges.", "d is half of χ⁽²⁾, in Voigt's notation with x, y and z along a, b and c. Symmetry, and Kleinman's at low frequency, gives the entries that aren't listed, and all change sign in the inverted crystal.", "A powder's d is Kurtz and Perry's root mean square over orientations, which ignores phase matching. The largest d is a size, without its sign.", "The values leave out spin–orbit coupling.", "The remaining notes are on the crystal's structure and ground state.", "The gap in r²SCAN is typically 20 to 30% too narrow, by our tests."], "structure": {"cell": {"a": 5.613, "c": 11.34}, "sites": [["Mg", "2a", 0, 0, 0], ["Be", "2c", 0, 0.5, 0.25], ["Sn", "2b", 0, 0, 0.5], ["Sn", "2d", 0, 0.5, 0.75], ["P", "8g", 0.2251, 0.2739, 0.1346]], "relaxed_in": "r²SCAN", "starting_structure": "a calculated one from the Open Quantum Materials Database"}, "values": {"powder_d_pm_per_V": 39.3, "largest_d_with_pump_and_harmonic_polarised_alike_pm_per_V": 53.6, "light_polarised_for_that_d": "at θ = 55° from z and φ = 33° from x", "d_pm_per_V": {"d14": 42.2, "d31": 19.5}, "refractive_indices_for_light_polarised": {"across c": 3.03, "along c": 3.037}, "miller_ratio_pm_per_V": 0.071}, "ground_state": {"method": "r²SCAN", "program": "dft", "energy_above_hull_meV_per_atom": 30, "magnetic_order": "none"}, "notes_on_the_results": {"notes": ["Miller's ratio is the powder's d over the cube of the mean linear susceptibility. The run bounds its own numerical error at 0.03 pm/V in an entry of d."]}, "run_times": {"this_property": ["r²SCAN DFPT Raman tensors and χ⁽²⁾ with their ground state (8 atoms, 4×4×4 k-mesh, 8×8×8 k-mesh for the density and further k-points of its own for the field's response): 3.8 min on 16 vCPUs (AMD EPYC)."]}}